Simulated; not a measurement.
{"formula": "Se2S", "space_group": "P1", "property": "piezoelectric response", "method": {"name": "r²SCAN+rVV10, from the Berry phases and stresses of strained cells, the Born charges and the vibrations at Γ, at 0 K, with the response to a field in r²SCAN", "program": "dft", "known_error": "In our tests of r²SCAN on three crystals like wurtzite, d₃₃ was 2 to 20% from the measured one, and a soft crystal's coefficients, or those whose electrons' and atoms' parts largely cancel, can be much further off."}, "notes": ["The coefficients are the independent ones of one domain, in Voigt's notation, with x along a and y in the plane of a and b. e is for a held strain, and d for a free crystal. Both change sign in the inverted crystal.", "The remaining notes are on the crystal's structure and ground state.", "The gap in r²SCAN+rVV10 is typically 20 to 30% too narrow, by our tests."], "caution": "Some of these results are doubtful; see the notes after them.", "values": {"largest_longitudinal_e_C_per_m2": 0.11, "largest_longitudinal_d_pC_per_N": null, "largest_shear_d_pC_per_N": null, "size_of_hydrostatic_d_pC_per_N": 4.3, "largest_longitudinal_g_mV_m_per_N": null, "largest_thickness_coupling_k2_percent": 1.2, "largest_shear_thickness_coupling_k2_percent": null, "largest_clamped_film_e31f_C_per_m2": 0.09, "largest_harvesting_figure_GPa": 0.13, "e_C_per_m2": {"e11": -0.05, "e12": 0.0, "e13": -0.02, "e14": 0.03, "e15": 0.0, "e16": -0.04, "e21": -0.01, "e22": -0.09, "e23": 0.0, "e24": 0.01, "e25": 0.0, "e26": -0.02, "e31": 0.0, "e32": 0.0, "e33": -0.01, "e34": -0.01, "e35": -0.03, "e36": 0.01}, "d_pC_per_N": null}, "structure": {"cell": {"a": 5.68, "b": 5.726, "c": 5.584, "alpha": 81.74, "beta": 88.68, "gamma": 78.94}, "sites": [["Se", "1a", 0, 0, 0], ["Se", "1a", 0.0288, 0.5848, 0.1151], ["Se", "1a", 0.4522, 1.001, 0.5598], ["Se", "1a", 0.631, 0.5391, 0.1909], ["S", "1a", 0.0604, 0.0471, 0.6067], ["S", "1a", 0.5773, 0.6106, 0.5678]], "relaxed_in": "r²SCAN+rVV10", "starting_structure": "a calculated one from the Alexandria database"}, "ground_state": {"method": "r²SCAN+rVV10", "program": "dft", "energy_above_hull_meV_per_atom": 59, "magnetic_order": "none"}, "notes_on_the_results": {"notes": ["Elastic constants, with the atoms free and no field: C₁₁ = 18.9, C₁₂ = 7.1, C₁₃ = 7.3, C₂₂ = 24.1, C₂₃ = 8.0, C₃₃ = 18.6, C₄₄ = 3.8, C₅₅ = 7.3 and C₆₆ = 2.3 GPa, among others.", "The longitudinal e is largest in size along (x, y, z) = (0.53, 0.81, −0.24), at −0.11 C/m². Of that, 0.00 comes from the electrons with the atoms held, and −0.11 from the atoms' shifts.", "A plate's most nearly longitudinal thickness vibration has a coupling k² of up to 1.2%, with the plate's normal along (x, y, z) = (0.74, 0.66, 0.12). Along it, the static permittivity with the cell held is 5.6, and the stiffness against stretching is 14 GPa. A shear thickness vibration's k² is too unsure to count as a result, since a small error in the forces would change it by more than a quarter.", "In a film that its substrate holds in the plane, the transverse coefficient e₃₁,f, which is the charge on its faces for a stretch in the plane, is up to 0.09 C/m² in size, with the film's normal along (x, y, z) = (0.89, 0.44, −0.13). With that normal, e₃₁,f is +0.09 C/m² for a stretch along (x, y, z) = (−0.37, 0.86, 0.35), against +0.01 for one across that. Of the +0.09, 0.00 comes from the electrons with the atoms held, and +0.09 from the atoms' shifts. The harvesting figure e₃₁,f²/ε is up to 0.13 GPa, with the normal along (x, y, z) = (0.87, 0.48, 0.04), where e₃₁,f is 0.08 C/m² in size and the film's relative permittivity is 6.2.", "The strain coefficients d are too unsure to count one by one, since together they would change by more than a quarter with C₁₁, C₂₂, … C₆₆ each 1 GPa stiffer and the vibrations stiffer by their likely error. Most of that change comes from the elastic constants. So stiffened, the largest longitudinal d would be 7.7 pC/N, a plate's largest voltage coefficient g would be 147 mV m/N and the largest shear coefficient would be 12.2 pC/N. The hydrostatic coefficient, which is the polarisation that an equal pressure on all sides gives, is less sensitive, and is 4.3 pC/N in size.", "Those oversensitive figures came out as follows: the shear k² 1.7%, the largest longitudinal d 13.0 pC/N, a plate's largest g 231.8 mV m/N and the largest shear coefficient 22.7 pC/N.", "The remaining notes are on the crystal's structure and ground state.", "The crystal's relaxation moved far from the starting structure.", "Another structure of this formula, one built by analogy with a form of TeSe₂, in space group C2, lies 24 meV per atom below the crystal."]}, "run_times": {"this_property": ["r²SCAN+rVV10 finite-difference Γ-point phonons with their ground state (6 atoms, 144 k-points): 92 s on 16 vCPUs (AMD EPYC).", "r²SCAN DFPT permittivity and Born charges with their ground state (6 atoms, 144 k-points, further k-points of its own for the field's response): 60 s on 16 vCPUs (AMD EPYC).", "r²SCAN+rVV10 single point with Berry-phase polarisation, 13 runs (6 atoms, 6×6×6 k-mesh): 10 to 13 s each on 16 vCPUs (AMD EPYC), summing to 2.4 min.", "Together these used 79 vCPU-minutes."]}}